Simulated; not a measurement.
{"defect": "interstitial O", "place": "1.2 Å into the Si from interface 2, Si(110) under SiO₂", "stack": "SiO₂ on Si(110)", "series": ["interstitial O in a stack of SiO₂ on Si(110), by its depth at interface 2, Si(110) under SiO₂"], "model": "The clean cell has 231 atoms and is 10.9 × 11.5 Å in the plane. It repeats 19 Å of Si and 12 Å of amorphous SiO₂, with no vacuum. In the plane the Si has r²SCAN's lattice constant (a = 5.444 Å). The film is one small, fully bonded network of about 2.3 g/cm³, which stands in for the glass. The channel's atoms with one, two and three bonds to O number 10, 1 and 0 at interface 1, and 10, 0 and 0 at interface 2. The cell is one of 48 networks that were annealed by switching bonds under a model of springs, with six H atoms on chosen sorts of site. The learned potential PET-MAD relaxed the lowest, and r²SCAN chose among eight for a low energy, a clean gap, a small field in the channel and a usual density. The cell was aged until 47 anneals and pushes with PET-MAD proposed nothing that r²SCAN put 0.01 eV lower. r²SCAN then relaxed its atoms and its period. A real interface has many local structures, and this is only one.", "method": "Plane-wave PAW DFT in our DFT code, with waves that fade out about a cutoff of 510 eV and end at 561, the one k-point (¼, ¼, ¼) and 0.01 eV of Gaussian smearing. The meta-GGA r²SCAN and the screened hybrid HSE06 each relaxed all the atoms, at a fixed lattice. The learned potential PET-MAD, which knows no charge, relaxed 76 starts near this site and proposed 31 forms. Rough neutral single points, and then the relaxed states' orbitals, suggested which charges could be stable with the Fermi level between about -1.6 and 2.7 eV on HSE06's scale below. No charge past ±4 was tried, nor past ±2 in a cell that differs from the clean one only by an O atom or an added H. r²SCAN relaxed the likeliest forms, and some that were built by rule, with the charge +2, +1, 0, −1 or −2. In each charge that it held, it also relaxed any new form among the lowest two that another learned potential found from those forms and 32 or more distortions. That search had two rounds, whose starts and forms are counted together, repeats included. The second had more and other distortions, and handed up to twice as many forms to r²SCAN. HSE06 relaxed the lowest of them and further starts, with the charge +1, 0, −1 or −2. Each charge's lowest state was then solved again, in every functional, with a free spin and a search for lower electronic states. A charge counts only if it stays at the defect. Its periodic images are removed by this study's own solution of Komsa and Pasquarello's model, with a Gaussian charge and a fitted dipole between layers of calculated permittivity, lined up at the far atoms. As a check, HSE06 relaxed each state again in a cell of twice the area, without that search. A layer's band edges are calculated apart, in the same functional on a k-mesh, and lined up by the potential at its inner atoms. They are the bulk material's, and lack a thin layer's confinement, though a monolayer's are those of the lone sheet. A crystal's have r²SCAN's shift from spin–orbit coupling, which nothing else has, and a glass's lie in the tails of its bands. No energy has vibrations or temperature.", "known_errors": "Against 10 measured levels of dangling bonds at Si and SiC under SiO₂, HSE06 was 0.58 eV off on average (28% of the gap). That failed our check, as it did no better between like cases than predicting no change. On Si its +1/0 levels were on average 0.31 eV too low (28%), and its 0/−1 levels 0.13 eV too high (12%). On SiC those of a C adatom over a second-layer C, which may not be the measured centre, were 2.01 eV too high (62%). Against 46 measured levels of main-group defects in bulk crystals, placed in the middle of such stacks' channels, HSE06 gave a value for 43, and was 0.13 eV off on average (7% of the gap). That missed our marks, but beat predicting no change between like cases. Against 24 measured levels of transition metals placed likewise, HSE06 was 0.18 eV off on average (13% of the gap). That passed our check. Against 9 measured levels in insulators, which are less surely assigned, HSE06 gave a value for 7, and was 0.54 eV off on average (8% of the insulator's calculated gap), mostly too low. That missed our marks, but beat predicting no change between like cases. Against 36 measured valence offsets at insulators, HSE06 was 0.73 eV off on average (36% of their size), mostly too low. That missed our marks, but beat predicting no change between like cases. HSE06's isotropic hyperfine couplings were a median of 22% from 9 measured ones. That missed our marks, but beat predicting no change between like cases. This stack's HSE06 barrier for holes from Si into amorphous SiO₂, as a mean over its interfaces, is 0.91 eV (20%) under the median of 4 laboratories' measurements. This stack's HSE06 barrier for electrons from the valence edge of Si into amorphous SiO₂, as a mean over its interfaces, is 0.33 eV (8%) under the median of 2 laboratories' measurements. A 4×4 k-mesh moved r²SCAN's formation energies of seven defects by up to 0.03 eV (about 1%) in a stack on Si that is 12 Å wide, and a Si vacancy's by 0.18 eV (about 5%) in one of 11 Å. The search for forms had one round unless the method says two, and it can miss a lower one, above all in a glass. After one round, a harder search put some charge over 0.1 eV lower in r²SCAN in 18 of 70 random defects, by 0.55 eV on average (19% of those formation energies) and up to 1.3. After two, a third round did so in 8 of 50 others, by 0.47 eV on average (23% of those formation energies) and up to 1.0. A state with fewer than two unpaired electrons had our DFT code's light search for lower electronic states, and its standard one lowered none of 180 such states. In 139 defects, VASP's r²SCAN levels on the same structures differed by 0.02 eV on average (0.8% of the first layer's HSE06 gap).", "notes": ["In HSE06's charge −2 the defect's rebonding has left Si27 short of a bond, about 5 Å away and 4.3 Å into the Si from interface 2, Si(110) under SiO₂. A carrier on such an atom counts as staying at the defect, but the place given and the model of the images don't follow it there. ", "At a level outside the gap of Si, one of the two charges would in time give its carrier to those bands. It stays at the defect here, since this thin cell's gap is wider or its own atoms hold it."], "conventions": "Edges, levels and orbitals count from each functional's own valence edge of Si, where that layer comes nearest to the defect. A formation energy has the Fermi level there, and exchanges atoms with O₂ molecules. Atoms keep their numbers in the clean stack. The near atoms' places count from the defect's centre, with z across the layers. Each is at its periodic image nearest that, so a bond may cross the cell's edge. An IAO charge is an atom's charge in our DFT code's intrinsic atomic orbitals. A distortion includes any shift of whole layers against each other, which so small a cell can exaggerate.", "band_edges_eV": {"HSE06": {"Si": {"valence": 0.0, "conduction": 1.13}, "amorphous SiO₂": {"valence": -3.6, "conduction": 3.87}}, "HISS": {"Si": {"valence": 0.0, "conduction": 1.41}, "amorphous SiO₂": {"valence": -4.09, "conduction": 4.45}}, "TASK": {"Si": {"valence": 0.0, "conduction": 1.0}, "amorphous SiO₂": {"valence": -3.38, "conduction": 5.12}}, "r²SCAN": {"Si": {"valence": 0.0, "conduction": 0.76}, "amorphous SiO₂": {"valence": -3.02, "conduction": 3.34}}, "G₀W₀ from HSE06, in the bulk crystal, on HSE06's scale, with no like correction to the defect's levels": {"known_error": "G₀W₀'s edges aren't shown to be better than the hybrids'. It has no vertex terms or vibrations, its gap of Si is 1.41 eV, or 26% over the 1.12 measured at room temperature, and a start from r²SCAN made seven crystals' gaps 6 to 15% narrower.", "Si": {"valence": -0.55, "conduction": 0.86}}}, "lowest held charges as the Fermi level rises through the gap of Si": {"HSE06": ["0"], "HISS": ["0"], "TASK": ["0"], "r²SCAN": ["0"]}, "charge_transition_levels": [{"charges": "0/−2", "eV": {"HSE06": 2.43, "HISS": 2.84, "TASK": 2.43, "r²SCAN": 2.11}, "against Si": {"over the conduction edge": ["HSE06", "HISS", "TASK", "r²SCAN"]}, "in_HSE06": {"both_charges_can_be_the_lowest": true, "mass_weighted_distortion_angstrom_root_u": 11.2, "note": "The two charges differ in their bonds, so the distortion and any relaxation energy include that rebonding, which may have a barrier.", "from the edges of Si, eV": {"over_valence": 2.43, "under_conduction": -1.31}, "from the edges of amorphous SiO₂, eV": {"over_valence": 6.03, "under_conduction": 1.44}, "eV in a cell of twice the area": 2.5}}], "charge_states": [{"charge": "0", "formation_energy_eV": {"HSE06": -3.49, "HISS": -3.81, "r²SCAN": -3.63}, "in_HSE06": {"net_spin_moment_mu_B": 0, "atoms": [{"atom": "O232", "bonds_angstrom": {"Si10": 1.608, "Si21": 1.637}, "bond_angles_degrees": [143.5], "iao_charge": -0.9}, {"atom": "Si10", "bonds_angstrom": {"O232": 1.608, "O198": 1.633, "Si12": 2.323, "Si2": 2.336}, "bond_angles_degrees": [104.4, 106.0, 109.8, 110.1, 110.2, 115.7], "iao_charge": 1.03, "iao_charge_in_the_clean_stack": 0.52}, {"atom": "Si21", "bonds_angstrom": {"O232": 1.637, "Si17": 2.327, "Si23": 2.345, "Si33": 2.385}, "bond_angles_degrees": [98.6, 99.8, 110.3, 114.1, 116.4, 116.5], "iao_charge": 0.57, "iao_charge_in_the_clean_stack": -0.03}], "new_bonds_angstrom": {"Si10–O232": 1.61, "Si21–O232": 1.64}, "broken_bonds_angstrom": {"Si10–Si21": 3.08}, "largest_move_of_a_host_atom_angstrom": {"within 5 Å": 0.36, "beyond": 0.87}, "included_correction_for_periodic_images_eV": 0.0, "near_atoms_angstrom": {"O232": [0.0, 0.0, 0.0], "Si10": [-1.38, 0.0, -0.82], "Si21": [0.63, -0.06, 1.51], "O198": [-0.96, 0.08, -2.4], "Si17": [1.84, 1.93, 1.46], "Si23": [1.88, -2.04, 1.34], "Si12": [-2.54, 1.97, -0.43], "Si2": [-2.56, -1.97, -0.4], "O184": [2.36, 1.6, -1.92], "Si33": [-0.92, -0.05, 3.32], "Si9": [3.18, 1.82, -0.49], "O221": [2.43, -2.09, -2.08], "Si1": [3.27, -2.01, -0.65], "Si11": [-1.09, 3.82, -0.4], "Si22": [0.4, 3.8, 1.43], "Si16": [0.36, -3.88, 1.24], "Si5": [-1.23, -3.89, -0.59]}}, "change of HSE06's formation energy in a cell of twice the area, eV": -0.01, "higher_forms_without_the_electronic_search": {"r²SCAN": [{"eV_higher": 0.13, "net_spin_moment_mu_B": 0, "new_bonds_angstrom": {"Si9–O232": 1.61, "Si17–O232": 1.63}, "broken_bonds_angstrom": {"Si9–Si17": 3.17}}, {"eV_higher": 0.25, "net_spin_moment_mu_B": 0, "new_bonds_angstrom": {"Si10–O232": 1.61, "Si12–O232": 1.61}, "broken_bonds_angstrom": {"Si10–Si12": 3.13}}, {"eV_higher": 0.67, "net_spin_moment_mu_B": 0, "new_bonds_angstrom": {"Si11–O232": 1.6, "Si22–O232": 1.63}, "broken_bonds_angstrom": {"Si11–Si22": 3.14}}, {"eV_higher": 1.43, "net_spin_moment_mu_B": 0, "new_bonds_angstrom": {"Si11–O232": 1.65, "Si12–Si144": 2.34, "Si12–O232": 1.63, "Si20–O200": 1.65}, "broken_bonds_angstrom": {"Si11–Si12": 2.91, "Si12–Si20": 3.02, "Si144–O200": 3.43}}, {"eV_higher": 1.48, "net_spin_moment_mu_B": 0, "new_bonds_angstrom": {"Si10–O232": 1.61, "Si11–Si143": 2.34, "Si12–O232": 1.61, "Si22–O188": 1.64}, "broken_bonds_angstrom": {"Si10–Si12": 3.15, "Si11–Si22": 3.13, "Si143–O188": 3.16}}, {"eV_higher": 1.99, "net_spin_moment_mu_B": 0, "new_bonds_angstrom": {"Si10–O232": 1.62, "Si17–O232": 1.65, "Si21–Si27": 2.48}, "broken_bonds_angstrom": {"Si10–Si21": 3.96, "Si17–Si27": 3.44}}]}}, {"charge": "−2", "formation_energy_eV": {"HSE06": 1.38, "HISS": 1.87, "r²SCAN": 0.59}, "in_HSE06": {"net_spin_moment_mu_B": 0, "atoms": [{"atom": "O232", "bonds_angstrom": {"Si17": 1.701, "Si10": 1.711}, "bond_angles_degrees": [117.8], "iao_charge": -0.96}, {"atom": "Si17", "bonds_angstrom": {"O232": 1.701, "Si21": 2.315, "Si9": 2.341, "Si22": 2.368}, "bond_angles_degrees": [83.4, 87.9, 101.9, 116.4, 118.5, 125.1], "iao_charge": 0.43, "iao_charge_in_the_clean_stack": -0.05}, {"atom": "Si27", "bonds_angstrom": {"Si35": 2.355, "Si30": 2.371, "Si47": 2.372}, "bond_angles_degrees": [100.6, 101.0, 103.7], "iao_charge": -0.23, "iao_charge_in_the_clean_stack": 0.0}], "new_bonds_angstrom": {"Si10–O232": 1.71, "Si17–O232": 1.7}, "broken_bonds_angstrom": {"Si17–Si27": 2.9}, "largest_move_of_a_host_atom_angstrom": {"within 5 Å": 0.79, "beyond": 1.05}, "localised_orbitals": [{"eV": 0.86, "spin": "both", "filling": 1.0, "share_on_the_near_atoms": 0.36, "largest_shares": {"Si2": 0.16, "Si27": 0.12, "Si21": 0.11, "Si10": 0.09}}], "included_correction_for_periodic_images_eV": 0.1, "near_atoms_angstrom": {"Si10": [-0.85, 0.32, -0.65], "Si21": [0.29, -0.21, 1.44], "O232": [0.47, 1.4, -0.74], "Si17": [1.33, 1.72, 0.69], "O198": [-0.8, 0.02, -2.31], "Si2": [-2.33, -1.73, -0.37], "Si23": [1.76, -2.03, 1.31], "Si12": [-2.47, 1.97, -0.36], "Si33": [-0.96, -0.1, 3.4], "Si9": [3.28, 1.79, -0.61], "O221": [2.44, -2.1, -2.06], "Si1": [3.24, -2.0, -0.59], "O184": [2.86, 1.51, -2.2], "Si22": [0.37, 3.77, 1.39], "Si5": [-1.26, -3.81, -0.53], "Si11": [-1.16, 3.93, -0.37], "Si16": [0.36, -3.94, 1.25], "Si27": [2.92, 1.9, 3.1], "Si30": [4.35, 0.02, 3.35], "Si47": [1.78, 1.87, 5.19], "Si35": [4.35, 3.74, 3.42]}}, "change of HSE06's formation energy in a cell of twice the area, eV": 0.12}], "to_add_to_HSE06's_formation_energies_eV": {"with O from amorphous SiO₂ that is in equilibrium with the element Si": 4.29}, "charges_tried_and_not_held": {"HSE06": {"+1": "a hole lay in the stack's own filled states, wholly or in part", "−1": "an electron lay in the stack's own empty states, wholly or in part"}, "r²SCAN": {"+2": "a hole lay in the stack's own filled states, wholly or in part", "+1": "a hole lay in the stack's own filled states, wholly or in part", "−1": "an electron lay in the stack's own empty states, wholly or in part"}}, "agreement_of_the_functionals": {"formation_energies_of_one_sign": "2 of 2"}, "run_times": ["r²SCAN relaxation in our DFT code (231 atoms): 48 s on 16 vCPUs (AMD EPYC).", "search of the defect's forms with the learned potential PET-MAD, 2 runs (232 atoms): 315 to 497 s each on 16 vCPUs (AMD EPYC, Intel Xeon).", "r²SCAN single point with a search for lower states in our DFT code (231 atoms): 91 s on 16 vCPUs (AMD EPYC).", "r²SCAN rough single points on the proposed forms in our DFT code, 8 runs (232 atoms): 64 to 111 s each on 16 vCPUs (AMD EPYC 9755, Intel Xeon 6975P-C).", "r²SCAN relaxation in our DFT code, 25 runs (231 to 232 atoms): 10 to 25 s each on one H100.", "relaxations with a learned potential, and not DFT, 4 runs (232 atoms): 6 to 14 s each on one shared H100.", "r²SCAN single point with a search for lower states in our DFT code, 2 runs (232 atoms): 11 s each on one H100.", "HSE06 relaxation in our DFT code (231 atoms): 241 s on 16 vCPUs (AMD EPYC).", "HSE06 single point with a search for lower states in our DFT code, 3 runs (231 to 232 atoms): 29 to 36 s each on one H100.", "HSE06 relaxation in our DFT code, 7 runs (232 to 463 atoms): 15 to 41 s each on one H100.", "HISS single point with a search for lower states in our DFT code, 3 runs (231 to 232 atoms): 43 to 59 s each on one H100.", "TASK single point with a search for lower states in our DFT code, 2 runs (232 atoms): 10 to 11 s each on one H100.", "TASK single point with a search for lower states in our DFT code (231 atoms): 85 s on 16 vCPUs (AMD EPYC).", "HSE06 relaxation in our DFT code (462 atoms): 34 s on one H200."]}